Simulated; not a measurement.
{"material": "amorphous SiO₂/largely crystalline HfO₂ with an oxide layer of 50% V and 50% Y", "family": "dipole layers between amorphous silica and largely crystalline hafnia", "design": {"dopant": "V", "codopant": "Y", "share": 50}, "added_cations_1e14_per_cm2": {"V": 3.63, "Y": 3.63}, "method": "Learned potentials made this structure. NEP89 quenched the two films, and PET-MAD relaxed them, and then, with every mass set to 25 u, melted the middle of the stack at 5000 K, held it at 3200 K for 4.5 ps, cooled it to 1400 K in 9 ps and then to 100 K, and relaxed it. r²SCAN at 500 eV (PAW, Γ point, dipole correction) then relaxed it for up to 12 steps, towards 0.12 eV/Å. Atoms tagged 0 stayed where the potentials put them, and those tagged 2 moved as one body. The undoped stacks' and crystalline oxides' values were calculated beforehand in the DFT code, with the same PAW files. A threshold shift is the vacuum step of a blank, which is the same stack with a layer of HfO₂, less this stack's.", "check_against_measurements": "This method missed its check: for six elements, differences between mean shifts were 0.32 V off, where 0.25 was allowed and predicting no change gives 0.44. That supports a large change's direction, and not its size. The other quantities are unchecked. No measured shift was compared for V. Measured with Y alone, in other stacks: −0.14 V for 0.1 nm of its oxide, and −0.22 V for 0.7 nm (Zheng et al., IEEE Transactions on Electron Devices, 2022).", "limits": "There is no silicon channel, gate metal or fixed charge, and the layer was put at the interface by hand. The potentials have no explicit long-range electrostatics. PET-MAD's energies favour large dipoles more than r²SCAN's do, so it probably exaggerates differences between layers. The slab's free faces can set its gap. The melt's height is fixed by an assumed volume for each oxide, which the added thickness mostly repeats.", "note": "This is one small glass. Its step scatters from glass to glass by 0.6 to 1.2 V, depending on the layer, so only the mean of many is a prediction. A state's shares are as the DFT code divides it among the atoms, and another division would give other shares.", "zero_of_the_shifts": "The blank only adds HfO₂ to HfO₂, which should shift nothing, yet its vacuum step lies 0.26 ± 0.05 V from that of the stack with no layer, for an unknown cause. So the zero of these shifts is unsure by about that much, and those from the blank were mostly more negative than the measured ones. This layer's mean shift is negative from the blank and positive from the stack with no layer, so the calculation doesn't show which way it moves a threshold.", "threshold_shift_of_all_cells_V": {"mean": -0.261, "standard_error": 0.068, "cells": 127, "mean_from_the_stack_with_no_layer": 0.007}, "r2SCAN": {"vacuum_step_hafnia_less_silica_eV": -0.899, "slab_gap_eV": 1.724, "highest_filled_state_shares": {"O": 0.96, "Si": 0.0, "Hf": 0.04, "Y": 0.0, "V": 0.0}, "lowest_empty_state_shares": {"O": 0.24, "Si": 0.0, "Hf": 0.02, "Y": 0.0, "V": 0.74}, "threshold_shift_V": 0.125, "largest_force_left_eV_per_angstrom": 0.053, "dopants": {"V": {"effective_coordination_number": 4.36, "oxygen_bond_angstrom": 1.758, "share_of_its_oxygens_on_Si": 0.12, "share_of_its_oxygens_on_Hf": 0.76}, "Y": {"effective_coordination_number": 4.73, "oxygen_bond_angstrom": 2.222, "share_of_its_oxygens_on_Si": 0.41, "share_of_its_oxygens_on_Hf": 0.65}}, "Si_O_Si_bridges": 41, "oxygens_on_one_Si": 14, "O_O_bonds": 0}, "structure_from_the_learned_potentials": {"cell_angstrom": [10.5, 10.5, 30.0], "elements": "O O O O O O Si O O O O Si O Si O O O O O O Si Si O O O Si O O Si Si O O Si O O O Si Si O O O Si O Si O Si O O O O O Si Si Si O O Si Si O Si O Si O Si O O O Si O O O Si O O O Hf O O O Hf Hf Hf O O O Hf Hf O O O O O O O O O O O Hf O O Hf O Hf O Hf O O Hf Hf O O Hf O O Hf Hf Hf O O O O O Hf Hf Hf O O O O O O Hf O O O Hf Hf O O Hf Hf O O Y O O Y Y O V O O O O V O V O O O Y O V O O O O", "tags": "100011010110110101000100011010111101001101001011100110001101101100100010121122221211212212122221111112212112212121122112222121111212211211122212111111111111111111111111", "positions_angstrom": [[1.777, 9.184, 15.858], [0.661, 9.747, 8.359], [6.392, 0.08, 6.094], [7.056, 6.276, 7.984], [7.5, 2.994, 11.982], [8.697, 5.746, 9.976], [3.548, 4.322, 8.606], [1.763, 3.283, 11.916], [1.014, 5.761, 5.736], [2.66, 8.099, 9.267], [5.264, 7.43, 12.887], [2.032, 4.522, 6.035], [4.142, 4.341, 12.967], [6.732, 10.202, 9.948], [0.21, 8.219, 6.241], [8.722, 2.257, 9.718], [8.786, 9.761, 7.084], [3.43, 5.484, 9.686], [6.623, 9.384, 8.509], [3.448, 2.837, 9.253], [7.683, 5.137, 8.915], [5.892, 7.942, 11.498], [4.848, 4.446, 7.637], [6.923, 8.059, 6.159], [3.56, 4.6, 5.383], [10.172, 6.376, 9.765], [3.872, 1.715, 12.456], [0.083, 6.417, 8.148], [1.909, 9.564, 9.422], [8.781, 2.547, 8.109], [8.305, 9.95, 10.354], [1.617, 5.504, 13.269], [3.518, 7.032, 10.173], [5.145, 7.222, 10.238], [0.452, 0.403, 5.981], [9.885, 4.02, 12.661], [10.4, 6.648, 6.538], [6.131, 1.59, 6.662], [0.618, 5.439, 10.719], [7.519, 7.723, 11.544], [1.228, 3.154, 5.586], [0.814, 4.664, 12.155], [7.602, 1.926, 7.221], [0.953, 1.858, 6.547], [9.97, 7.843, 10.458], [5.069, 4.354, 6.03], [9.318, 9.443, 12.607], [5.741, 9.522, 11.039], [6.72, 4.045, 9.734], [2.431, 1.623, 7.157], [10.278, 2.245, 7.601], [8.608, 3.118, 13.177], [7.274, 2.664, 10.424], [3.51, 1.493, 8.349], [5.62, 2.829, 5.71], [5.017, 1.381, 7.815], [8.812, 8.669, 11.257], [1.923, 2.839, 15.848], [8.871, 6.285, 6.051], [3.094, 3.074, 12.876], [1.304, 9.922, 10.844], [7.275, 6.494, 6.392], [9.877, 9.981, 15.543], [0.962, 10.424, 15.244], [2.263, 4.556, 7.647], [8.531, 4.134, 7.977], [6.42, 1.31, 10.111], [10.399, 9.663, 6.914], [6.222, 5.468, 5.638], [3.064, 0.186, 9.158], [2.943, 7.133, 11.656], [7.186, 9.444, 6.973], [6.99, 5.732, 16.136], [4.011, 10.316, 24.604], [3.963, 0.366, 17.04], [9.329, 10.38, 20.604], [9.248, 2.669, 22.603], [7.508, 7.876, 24.559], [7.513, 10.318, 24.607], [5.759, 3.917, 24.187], [4.28, 7.153, 19.192], [7.51, 1.258, 23.082], [7.237, 3.532, 20.25], [4.424, 10.063, 14.339], [4.009, 2.623, 24.554], [8.159, 10.298, 14.25], [4.014, 6.503, 23.081], [9.261, 0.139, 22.793], [4.466, 3.672, 19.552], [4.008, 5.066, 24.612], [0.519, 0.999, 20.944], [2.254, 2.663, 22.602], [0.514, 5.063, 24.617], [9.256, 7.917, 22.601], [5.763, 0.14, 22.79], [4.24, 6.184, 20.931], [7.306, 0.448, 15.927], [4.598, 6.153, 15.096], [2.102, 10.177, 20.558], [7.286, 6.332, 20.946], [6.16, 0.805, 18.712], [5.763, 9.168, 24.179], [5.756, 2.666, 22.599], [2.856, 9.417, 17.48], [7.509, 5.068, 24.616], [7.598, 2.389, 18.776], [0.499, 6.458, 20.553], [0.504, 2.621, 24.557], [9.258, 3.918, 24.191], [3.562, 6.242, 13.301], [5.762, 5.387, 22.797], [3.972, 0.5, 20.893], [7.51, 6.506, 23.087], [6.61, 0.429, 13.12], [9.123, 0.921, 18.926], [2.264, 9.165, 24.18], [0.514, 6.5, 23.084], [5.688, 1.176, 16.693], [0.391, 9.009, 20.586], [2.27, 7.912, 22.595], [7.503, 2.624, 24.56], [4.018, 7.874, 24.552], [9.262, 5.39, 22.804], [9.171, 8.257, 16.599], [4.01, 1.254, 23.079], [5.816, 4.796, 20.69], [0.652, 3.691, 16.288], [6.368, 3.0, 17.169], [7.485, 0.668, 21.003], [0.519, 7.871, 24.551], [1.749, 3.462, 19.239], [2.262, 5.385, 22.794], [9.261, 9.169, 24.184], [6.034, 5.986, 18.888], [7.356, 7.993, 17.546], [0.512, 10.312, 24.61], [6.053, 7.431, 15.963], [5.77, 10.306, 20.41], [2.986, 8.652, 19.459], [2.259, 0.137, 22.791], [0.509, 1.253, 23.084], [2.26, 3.916, 24.187], [9.092, 3.346, 17.93], [5.763, 7.915, 22.595], [5.754, 4.219, 15.242], [9.134, 1.604, 13.494], [1.255, 0.306, 13.748], [0.246, 0.717, 12.014], [9.111, 4.706, 16.214], [4.459, 8.036, 17.237], [7.417, 7.109, 19.337], [0.215, 8.091, 18.097], [7.581, 8.463, 15.011], [1.311, 1.297, 16.164], [9.75, 6.682, 15.834], [5.007, 0.84, 13.569], [5.842, 8.454, 19.761], [3.145, 3.999, 18.528], [1.754, 0.253, 18.686], [3.188, 3.176, 16.881], [2.506, 2.918, 14.38], [0.389, 2.064, 18.251], [7.92, 3.806, 14.467], [10.209, 7.578, 19.675], [5.216, 2.06, 14.838], [3.108, 5.674, 18.309], [8.862, 6.375, 18.82], [8.534, 8.544, 19.959]]}, "structure_after_r2SCAN": {"cell_angstrom": [10.5, 10.5, 30.0], "elements": "O O O O O O Si O O O O Si O Si O O O O O O Si Si O O O Si O O Si Si O O Si O O O Si Si O O O Si O Si O Si O O O O O Si Si Si O O Si Si O Si O Si O Si O O O Si O O O Si O O O Hf O O O Hf Hf Hf O O O Hf Hf O O O O O O O O O O O Hf O O Hf O Hf O Hf O O Hf Hf O O Hf O O Hf Hf Hf O O O O O Hf Hf Hf O O O O O O Hf O O O Hf Hf O O Hf Hf O O Y O O Y Y O V O O O O V O V O O O Y O V O O O O", "tags": "100011010110110101000100011010111101001101001011100110001101101100100010121122221211212212122221111112212112212121122112222121111212211211122212111111111111111111111111", "positions_angstrom": [[1.879, 9.336, 15.6], [0.661, 9.747, 8.359], [6.392, 0.08, 6.094], [7.056, 6.276, 7.984], [7.465, 3.041, 11.937], [8.696, 5.738, 9.981], [3.548, 4.322, 8.606], [1.798, 3.328, 11.832], [1.014, 5.761, 5.736], [2.744, 8.097, 9.248], [5.338, 7.514, 13.061], [2.032, 4.522, 6.035], [4.134, 4.445, 12.853], [6.727, 10.188, 9.95], [0.21, 8.219, 6.241], [8.716, 2.255, 9.716], [8.786, 9.761, 7.084], [3.467, 5.497, 9.682], [6.623, 9.384, 8.509], [3.448, 2.837, 9.253], [7.683, 5.137, 8.915], [5.936, 7.958, 11.609], [4.848, 4.446, 7.637], [6.923, 8.059, 6.159], [3.56, 4.6, 5.383], [10.164, 6.382, 9.746], [3.95, 1.804, 12.316], [0.083, 6.417, 8.148], [1.935, 9.537, 9.406], [8.781, 2.547, 8.109], [8.299, 9.938, 10.328], [1.565, 5.521, 13.22], [3.582, 7.038, 10.189], [5.211, 7.157, 10.381], [0.452, 0.403, 5.981], [9.882, 4.054, 12.5], [10.4, 6.648, 6.538], [6.131, 1.59, 6.662], [0.665, 5.467, 10.647], [7.562, 7.753, 11.621], [1.228, 3.154, 5.586], [0.824, 4.676, 12.067], [7.602, 1.926, 7.221], [0.953, 1.858, 6.547], [9.966, 7.847, 10.424], [5.069, 4.354, 6.03], [9.41, 9.507, 12.53], [5.744, 9.503, 11.051], [6.703, 4.038, 9.694], [2.431, 1.623, 7.157], [10.278, 2.245, 7.601], [8.63, 3.164, 13.073], [7.25, 2.66, 10.394], [3.51, 1.493, 8.349], [5.62, 2.829, 5.71], [5.017, 1.381, 7.815], [8.844, 8.689, 11.249], [1.9, 2.928, 15.715], [8.871, 6.285, 6.051], [3.143, 3.127, 12.774], [1.334, 9.859, 10.831], [7.275, 6.494, 6.392], [9.923, 10.03, 15.405], [0.965, 10.54, 15.074], [2.263, 4.556, 7.647], [8.531, 4.134, 7.977], [6.41, 1.298, 10.087], [10.399, 9.663, 6.914], [6.222, 5.468, 5.638], [3.064, 0.186, 9.158], [2.998, 7.207, 11.665], [7.186, 9.444, 6.973], [7.007, 5.974, 15.768], [4.013, 10.955, 24.278], [4.0, 0.647, 16.698], [9.336, 10.741, 20.381], [9.249, 3.308, 22.276], [7.509, 8.515, 24.232], [7.515, 10.957, 24.28], [5.76, 4.556, 23.86], [4.249, 7.461, 18.833], [7.512, 1.897, 22.755], [7.229, 3.95, 20.012], [4.562, 10.118, 14.181], [4.011, 3.262, 24.227], [8.237, 10.39, 14.136], [4.015, 7.142, 22.754], [9.262, 0.778, 22.466], [4.446, 4.052, 19.39], [4.01, 5.705, 24.286], [0.524, 1.438, 20.619], [2.255, 3.302, 22.275], [0.515, 5.702, 24.29], [9.257, 8.556, 22.274], [5.764, 0.779, 22.463], [4.239, 6.646, 20.648], [7.394, 0.544, 15.805], [4.477, 6.159, 15.064], [2.136, 10.516, 20.337], [7.33, 6.78, 20.604], [6.141, 1.072, 18.541], [5.765, 9.807, 23.852], [5.758, 3.305, 22.272], [2.87, 9.75, 17.233], [7.51, 5.707, 24.29], [7.611, 2.675, 18.648], [0.458, 6.911, 20.326], [0.505, 3.26, 24.23], [9.259, 4.557, 23.864], [3.452, 6.271, 13.325], [5.764, 6.026, 22.47], [4.011, 0.88, 20.624], [7.512, 7.145, 22.76], [6.705, 0.522, 12.954], [9.131, 1.2, 18.674], [2.266, 9.804, 23.853], [0.516, 7.139, 22.758], [5.795, 1.334, 16.536], [0.393, 9.426, 20.278], [2.271, 8.551, 22.268], [7.505, 3.264, 24.233], [4.019, 8.513, 24.226], [9.264, 6.03, 22.478], [9.127, 8.301, 16.458], [4.012, 1.893, 22.752], [5.823, 5.209, 20.456], [0.612, 3.802, 16.055], [6.444, 3.202, 16.962], [7.482, 1.167, 20.698], [0.521, 8.51, 24.224], [1.709, 3.883, 19.142], [2.264, 6.024, 22.468], [9.263, 9.808, 23.858], [6.014, 6.311, 18.623], [7.141, 8.207, 17.213], [0.513, 10.951, 24.283], [5.959, 7.616, 15.528], [5.787, 10.62, 20.253], [3.077, 9.019, 19.235], [2.26, 0.776, 22.464], [0.511, 1.892, 22.757], [2.261, 4.556, 23.86], [9.116, 3.663, 17.861], [5.765, 8.554, 22.268], [5.814, 4.343, 15.062], [9.19, 1.668, 13.347], [1.254, 0.488, 13.593], [0.261, 0.778, 11.846], [9.128, 4.861, 16.053], [4.414, 8.308, 16.912], [7.31, 7.578, 18.988], [0.368, 8.446, 17.829], [7.655, 8.57, 14.773], [1.282, 1.4, 16.027], [9.831, 6.808, 15.651], [5.108, 0.919, 13.411], [5.886, 8.79, 19.435], [3.097, 4.32, 18.372], [1.859, 0.612, 18.483], [3.066, 3.333, 16.832], [2.596, 2.972, 14.292], [0.422, 2.365, 18.19], [7.981, 3.862, 14.365], [10.206, 7.983, 19.343], [5.325, 2.164, 14.646], [3.061, 5.981, 18.037], [8.898, 6.954, 18.358], [8.532, 8.988, 19.59]]}, "run_times": ["melt and quench of 2 cells with the learned potential PET-MAD, 64 runs (168 atoms): 2,280 to 5,525 s each on 4 vCPUs (AMD EPYC, Intel Xeon).", "r²SCAN relaxation, 128 runs (168 atoms): 89 to 735 s each on 16 vCPUs (AMD EPYC, Intel Xeon).", "HSE06 single point, 4 runs (168 atoms): 454 to 712 s each on 16 vCPUs (AMD EPYC)."]}